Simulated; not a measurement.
{"formula": "Ba2CaPt7Al2", "space_group": "R-3m", "property": "electric field gradients and quadrupole couplings", "method": {"name": "r²SCAN", "program": "dft", "known_error": "These runs use's own PAW data, which differ from the ground state's."}, "notes": ["The gradients are for atoms at rest. Vzz is the tensor's principal value of largest size. A coupling is the size of eQVzz/h, for the isotope's tabulated quadrupole moment Q (Stone, IAEA, INDC(NDS)-0833, 2021). A site's number counts its element's sites in the structure's order.", "Spin–orbit coupling is left out, which can move the gradients at and beside Pt. In our tests it moved some heavy elements' by next to nothing, and Bi's in Bi₂Se₃ by over half."], "caution": "Some of these results are doubtful; see the notes after them.", "values": {"sites": {"Ba": {"Vzz_1e21_V_per_m2": -2.65, "asymmetry": 0.0, "isotope": "137Ba", "quadrupole_coupling_size_MHz": 15.1, "highest_NQR_line_MHz": 7.55}, "Ca": {"Vzz_1e21_V_per_m2": 2.1, "asymmetry": 0.0, "isotope": "43Ca", "quadrupole_coupling_size_MHz": 2.07, "highest_NQR_line_MHz": 0.444}, "Pt1": {"Vzz_1e21_V_per_m2": -27.2, "asymmetry": 0.0, "Vzz_axis": "along c"}, "Pt2": {"Vzz_1e21_V_per_m2": -26.1, "asymmetry": 0.35, "Vzz_axis": "at 40° to its shortest bond (to Al)"}, "Al": {"Vzz_1e21_V_per_m2": -3.0, "asymmetry": 0.0, "isotope": "27Al", "quadrupole_coupling_size_MHz": 10.6, "highest_NQR_line_MHz": 3.19}}}, "structure": {"cell": {"a": 5.635, "c": 25.797}, "sites": [["Ba", "6c", 0, 0, 0.1404], ["Ca", "3a", 0, 0, 0], ["Pt", "3b", 0, 0, 0.5], ["Pt", "18h", 0.1646, 0.8354, 0.4064], ["Al", "6c", 0, 0, 0.3321]], "relaxed_in": "r²SCAN", "starting_structure": "a guess, made by putting other elements into another crystal's structure, and relaxing or resizing it with learned potentials"}, "ground_state": {"method": "r²SCAN", "program": "dft", "energy_above_hull_meV_per_atom": 5, "magnetic_order": "none"}, "notes_on_the_results": {"notes": ["By Löwdin's projections in the DFT code, Pt1's d orbitals hold 9.12 electrons, and dxy + dx²−y² − (dxz + dyz)/2 − dz² is +0.11, with z along the axis of Vzz; Pt2's d orbitals hold 9.07 electrons, and dxy + dx²−y² − (dxz + dyz)/2 − dz² is +0.12, with z along the axis of Vzz. These counts move charge from anions to cations, so they compare only between sites with like neighbours, and to about 0.03 electron. A positive imbalance makes Vzz more positive, but uneven p orbitals, which aren't counted, often outweigh it.", "The gradient at Pt1 and Pt2 is what is left of large parts that cancel.", "At Ba, Ca and Al, a coarser mesh of k-points may change the gradient by up to a quarter, or by 0.04 × 10²¹ V/m² where it is small.", "We haven't compared a gradient at Pt1 and Pt2 with measurement, so the known error doesn't cover it."]}, "run_times": {"this_property": ["r²SCAN single point with electric field gradients (12 atoms, 864 k-points): 72 s on 4 vCPUs (Intel Xeon).", "r²SCAN single point with electric field gradients on a coarser k-mesh as a check (12 atoms, 392 k-points): 56 s on 4 vCPUs (Intel Xeon).", "r²SCAN single point (12 atoms, 392 k-points): 31 s on 4 vCPUs (AMD EPYC).", "Together these used 11 vCPU-minutes."]}}